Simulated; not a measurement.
{"material": "amorphous Si₆₁Y₃₉ oxynitride with 27% N", "nominal_atomic_percent": {"N": 16.58, "O": 44.82, "Si": 23.55, "Y": 15.06}, "how_its_cells_were_made": "The learned potential PET-MAD-S 1.6 cooled 6 melts of about 101 atoms (starting temperature 3900 to 4400 K) at 85 to 97 K/ps, with its pressure corrected to DFT's, to 45% of their starting temperature, and then to 300 K in a few ps. VASP, in r²SCAN+rVV10 without spin, then relaxed each glass's atoms and volume at 0 K. Springs kept the hot anions from pairing. So fast a quench leaves more disorder than a real glass has, and the composition may really crystallise or unmix.", "cell": "Number 4 of 6. One cell's values scatter about the glass's.", "atoms_in_the_cell": {"N": 17, "O": 45, "Si": 24, "Y": 15}, "structure": {"method": "A learned potential's quench, last relaxed in r²SCAN+rVV10 by our DFT code.", "cubic_cell_side_angstrom": 10.955, "positions_angstrom": {"N": [[4.82, 2.71, 2.78], [0.15, 2.04, 5.21], [6.19, 6.83, 0.91], [6.27, 9.16, 7.4], [2.54, 3.58, 1.2], [0.88, 1.84, 7.87], [2.13, 10.56, 9.37], [8.74, 1.29, 10.27], [10.43, 6.22, 10.05], [2.08, 5.2, 9.7], [9.67, 5.22, 1.59], [9.51, 10.29, 3.88], [2.81, 2.41, 9.77], [1.25, 7.92, 9.8], [4.79, 4.37, 10.4], [9.76, 0.05, 6.77], [7.81, 8.49, 2.21]], "O": [[5.33, 3.23, 7.41], [0.51, 1.31, 10.41], [6.38, 1.51, 0.75], [6.57, 4.22, 1.37], [1.92, 0.14, 5.86], [3.05, 4.52, 3.87], [6.01, 6.49, 6.65], [0.57, 5.0, 3.7], [1.22, 6.33, 1.26], [0.2, 7.25, 7.53], [5.7, 7.53, 3.69], [10.4, 4.97, 6.52], [7.61, 2.61, 2.86], [4.34, 5.36, 1.97], [0.82, 9.89, 0.82], [2.71, 9.49, 4.01], [7.44, 10.0, 10.58], [8.96, 8.61, 5.94], [2.27, 4.47, 6.27], [7.81, 4.62, 6.86], [3.6, 0.28, 1.55], [2.78, 8.79, 6.69], [4.87, 10.56, 10.3], [6.87, 6.92, 9.03], [8.3, 0.23, 1.87], [8.95, 3.7, 4.66], [3.15, 8.87, 0.28], [6.12, 4.62, 4.74], [6.81, 1.24, 8.13], [4.35, 7.45, 8.38], [8.06, 6.35, 4.92], [5.24, 9.35, 1.83], [1.73, 6.67, 5.27], [10.33, 3.6, 10.24], [6.75, 10.33, 3.94], [2.97, 1.84, 4.35], [10.66, 7.31, 3.16], [9.42, 8.64, 9.19], [1.01, 0.62, 3.24], [5.49, 1.41, 5.51], [10.41, 2.17, 1.49], [9.5, 2.7, 7.23], [4.33, 0.87, 7.81], [0.43, 9.12, 5.29], [8.07, 4.92, 10.26]], "Si": [[1.74, 9.4, 10.52], [6.15, 7.96, 2.21], [7.75, 0.48, 0.35], [5.43, 5.33, 0.79], [9.21, 3.93, 6.21], [0.05, 5.92, 2.37], [1.51, 1.24, 4.7], [2.05, 9.53, 5.48], [5.61, 1.6, 7.11], [9.56, 4.96, 10.84], [8.08, 9.98, 2.97], [10.65, 7.63, 9.02], [1.67, 1.22, 9.2], [3.64, 3.96, 2.39], [3.02, 3.96, 10.52], [6.95, 5.5, 5.75], [10.62, 1.51, 6.76], [6.29, 2.69, 1.96], [1.84, 5.14, 4.79], [9.85, 9.91, 5.52], [5.92, 7.63, 7.95], [1.17, 6.35, 10.57], [4.25, 9.98, 0.72], [10.08, 2.06, 10.84]], "Y": [[10.36, 6.94, 5.43], [7.9, 4.89, 3.06], [0.69, 3.97, 8.17], [7.99, 7.82, 10.88], [1.72, 1.49, 1.31], [6.84, 8.5, 5.24], [4.02, 9.77, 8.32], [9.6, 1.73, 3.45], [8.17, 10.46, 8.39], [2.43, 6.78, 7.48], [4.93, 1.75, 9.83], [4.59, 0.34, 3.6], [6.54, 4.74, 8.83], [4.37, 3.36, 5.29], [0.64, 9.35, 2.86]]}}, "density": {"method": "The volume that VASP's r²SCAN+rVV10 gave after the learned potential's quench.", "known_error": "It was 4% from the measured density (root mean square) in 45 oxide glasses and dense films.", "g_per_cm3": 3.75}, "thermal_conductivity": {"method": "Calculated by the harmonic theory of Allen and Feldman, in r²SCAN+rVV10 without spin, by our plane-wave PAW DFT code. That relaxed the cell's atoms again at its volume, to 0.003 eV/Å, and found its force constants by perturbation theory, at 500 eV and Γ. They were interpolated to 4×4×4 wavevectors, with the long-ranged forces of the Born charges. A mode's diffusivity sums its couplings to the others by the heat flux, and we gave that sum's delta function a Gaussian's standard deviation of 1.4 meV, which is four spacings of the lower half of the modes. The modes have Bose–Einstein statistics, and the structure is frozen at every temperature. Anharmonicity, the long free paths of sound waves, any electrons' heat and a film's interfaces are left out.", "known_error": "It usually reads low, and it failed its check on films. For about 55 bulk oxide glasses at room temperature, it gave a median 0.8 of the measured value, and 0.65 to 1.1 for eight in ten. About a quarter of those were measured as diffusivities, which we multiplied by our own heat capacities. For 19 oxide and nitride films the median was 0.8 too, but that range was 0.5 to 1.6, and it predicted the changes between one laboratory's films no better than assuming none. In–Zn and In–Ga–Zn oxides read 0.45 to 0.75, and no oxide of Hf or Zr could be checked. Other temperatures are nearly unchecked, and the cold values can be much lower still, as Si₃N₄'s was at 100 K.", "at_300_k_w_per_m_k": 0.773, "along_x_y_and_z_at_300_k_w_per_m_k": [0.727, 0.839, 0.753], "by_temperature_w_per_m_k": {"100 K": 0.399, "150 K": 0.544, "200 K": 0.646, "250 K": 0.719, "300 K": 0.773, "400 K": 0.846, "500 K": 0.891, "600 K": 0.92}}, "dielectric_response": {"method": "Perturbation theory in r²SCAN+rVV10 by our DFT code, on a shifted 2×2×2 mesh, with the ions' part from the harmonic modes at Γ. One soft mode can dominate that part in a cell.", "known_error": "These weren't themselves checked against measurements. In 356 oxide cells both constants were a median 2% above those of a method in VASP, whose static constant erred by about 25% against measured oxides. That one was 1.6 to 1.8 times too high for five of nine films with much La or Zr, and only 0.4 to 0.6 of the four highest measured constants, those of Nb₂O₅, SrTa₂O₆, LaLuO₃ and a bismuth borate.", "electronic_dielectric_constant": 3.42, "static_dielectric_constant": 11.0, "mean_born_charges_e": {"N": -2.4, "O": -2.01, "Si": 3.17, "Y": 3.69}}, "run_times": ["r²SCAN+rVV10 relaxation, perturbation theory with a field and Allen–Feldman sums in our DFT code (101 atoms): 538 s on 16 vCPUs (AMD EPYC)."]}